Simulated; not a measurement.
{"formula": "Tl2BaNp3O12", "space_group": "C2/m", "property": "magnetic ordering temperature, exchange couplings and magnons", "method": {"name": "r²SCAN+U (U = 1 eV on Np) fit to collinear orders' energies, with a classical Monte Carlo", "program": "The DFT code and UppASD 6.0.2", "known_error": "Our tests had too few crystals with such spins to give its error."}, "notes": ["These values belong to the calculated collinear order, which may well not be the real one, and another order would have others.", "The couplings are from the energies of collinear orders, with the relaxed crystal held. 10 runs were made, in cells of up to 36 atoms. The k-meshes have 18 points.", "The Curie–Weiss temperature is much rougher than an ordering temperature, and can have the wrong sign where couplings compete.", "With the same couplings, quantum spins S would have mean-field and Curie–Weiss temperatures (S + 1)/S times as large as these classical ones.", "With a U the couplings and magnons may still be too strong. Classical spins order too low, which can hide that in the temperature.", "An element's sites are numbered as they come in the structure.", "The remaining notes are on the crystal's structure and ground state.", "The ground state's moments on neptunium are the spins alone, without the orbital moments that spin–orbit coupling brings. The real moments on neptunium, and their order, may be quite different, or they may vanish.", "With spin–orbit coupling a gap in r²SCAN+U is usually too narrow, so it needn't be nearer the real one than the gap without.", "r²SCAN+U can choose the wrong magnetic order, or give one to a crystal that really has none.", "With a U, an order of the f orbitals can distort a crystal far more than it really does."], "caution": "The crystal's structure or ground state is in some doubt; see the notes after the results.", "structure": {"cell": {"a": 12.302, "b": 8.078, "c": 7.336, "beta": 118.43}, "sites": [["Tl", "4i", 0.3777, 0, 0.5984], ["Ba", "2a", 0, 0, 0], ["Np", "2c", 0, 0, 0.5], ["Np", "4e", 0.25, 0.25, 0], ["O", "4i", 0.1324, 0, 0.4473], ["O", "4i", 0.2609, 0, 0.1044], ["O", "8j", 0.0831, 0.1864, 0.746], ["O", "8j", 0.1624, 0.2945, 0.1388]], "relaxed_in": "r²SCAN+U (U = 1 eV on Np)", "starting_structure": "a calculated one from the Alexandria database"}, "values": {"curie_temperature_K": null}, "ground_state": {"method": "r²SCAN+U", "program": "dft", "energy_above_hull_meV_per_atom": 102, "magnetic_order": "ferromagnetic", "kind_of_order_is_decided_in_this_method": false}, "notes_on_the_results": {"notes": ["Because of the f moments of Np, none of the figures below is given as a value.", "They are fitted to E = −Σ J e·e over pairs of unit vectors, so a positive J favours parallel spins. There are 4 couplings, out to 8.1 Å, which take in those of longer bonds. The fit misses the energies by 0.00 meV per spin, where those energies span 0.48 meV per spin. The spins are Np1 1.0 μB, by the orders' net moments. Spin–orbit coupling is left out, and the functional describes the f moments of Np badly, so what follows may be far from the truth.", "The chief couplings in meV, each with the first atom's number of such neighbours: Np1–Np1 0.00 (2 at 7.34 Å), 0.00 (4 at 7.36 Å), +0.12 (4 at 8.06 Å), −0.01 (2 at 8.08 Å).", "All of one atom's couplings add up to: Np1 +0.45 meV.", "Cooled in UppASD, the model ends in another collinear order, 0.01 meV per spin below this order. That gain is 5.6% of the cooled state's energy. In that state the Np1–Np1 pairs at 7.34 Å that are parallel in this order have a mean cosine of −1.00, and the Np1–Np1 pairs at 7.36 Å that are parallel in this order have a mean cosine of −1.00.", "In a classical Monte Carlo (UppASD) the cooled state orders at 1.0 K, against 1.8 K in mean field. That state isn't the collinear order that was calculated. The Curie–Weiss temperature is +1.7 K for these classical spins.", "The remaining notes are on the crystal's structure and ground state.", "The crystal's relaxation began in space group R-3m with 18 atoms in the primitive cell, and didn't keep that symmetry.", "The magnetic order is undecided, since the lowest states are too close to rank with confidence. The spins lie 7.3 Å or more apart and hardly couple, so they would be paramagnetic at all but the lowest temperatures."]}, "run_times": {"this_property": ["r²SCAN+U single point, 10 runs (36 atoms, 18 k-points, spin-polarised): 59 s to 2.5 min each on 16 vCPUs (Intel Xeon), summing to 15 min.", "UppASD, classical Heisenberg Monte Carlo temperature scan with the model's ground state (1 spin and 6 couplings per cell, supercells of some thousands of spins): 16 s on 16 vCPUs (Intel Xeon).", "Together these used 4.0 vCPU-hours."]}}